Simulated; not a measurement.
{"property": "adsorption energy beyond DFT", "adsorbate": "EtSH", "adsorbate_name": "ethanethiol", "adsorbate_formula": "C2H6S", "surface": "Ru(0001), with a quarter layer of O in hcp hollows (2×2)", "series": ["Adsorption of H2S and the thiols, RSH, on Ru(0001), with a quarter layer of O in hcp hollows (2×2), changing the group R", "Adsorption of ethyl compounds, EtX, on Ru(0001), with a quarter layer of O in hcp hollows (2×2), changing the head group X", "Adsorption of EtSH on metals with adsorbed O, changing the metal, with its usual cover of O", "Adsorption of EtSH on the metals, nitrides and oxides that meet in selective deposition, changing the surface", "Adsorption of EtSH on Ru(0001), changing how the surface is ended"], "definition": "The energy of the slab with one adsorbate, less those of the relaxed clean slab and the free adsorbate, so that a negative one means binding. It has no zero-point, thermal or spin–orbit term.", "slab": "The slab was cut from the bulk crystal, with 4 atomic layers. The lowest 2 are held at the bulk's places. Its cell has 64 Ru and 4 O, and one adsorbate on one side, which is 0.99 per nm².", "structures": "A value beyond DFT is from single points in our DFT code on r²SCAN+rVV10's lattice and structures, and not at its own minimum. The structure with the adsorbate is the lowest found in which it stays whole, from poses that learned potentials proposed. Its S is bonded to 1 Ru of the surface. It donates 1 hydrogen bond.", "methods": {"RPA": "Exact exchange and the RPA's correlation on PBEsol's orbitals, with PAW, cutoffs of 570 eV for the orbitals and 200 eV for the response, and our DFT code's own corrections for that cutoff and for the mesh. It takes the whole slab, without spin, in a cell 24 Å high, with a shifted 2×2 mesh, and the free adsorbate in a box. The slab has Fermi–Dirac smearing of 0.1 eV.", "the functionals": "Plane-wave PAW DFT in our DFT code, with a dipole correction and Gaussian smearing of 0.2 eV, extrapolated to none. r²SCAN+rVV10 relaxed the slabs at a cutoff of 570 eV with a shifted 2×2 mesh, and their energies are single points with a shifted 3×3 mesh. rev-vdW-DF2 and vdW-DF2 each relaxed the lowest structure and its references again, with no search of its own (so a looser form may be lower in it) and with the slab scaled to its own lattice, at 510 eV (570 for vdW-DF2). VASP 6.6.1 repeated the main single points at 600 eV, from two starts of the spins and with a free moment. In at least one of VASP's single points the second start didn't finish, so the first was taken. The free adsorbate is in a box, at Γ with 0.01 eV of smearing, relaxed from a conformer that the learned potential OrbMol chose. Our DFT code's cutoffs are the middle of a smooth edge, and its single points have its search for lower electronic states. The slab's runs have no spin."}, "known_errors": {"beyond DFT": "This sort of face and adsorbate is unchecked against measurements. Against 16 measured energies of NH₃ and small organic molecules on Cu, Ag, Au and Pt, RPA erred by 0.12 eV (18%) on average, and missed our marks for changes between like cases; r²SCAN+rVV10 erred by 0.22 eV (31%) in the same cases. In tests of convergence alone, a finer mesh or a higher response cutoff moved the RPA by 0.01 eV (1%) on average.", "the functionals": "This sort of face wasn't checked against measurements. On others r²SCAN+rVV10 mostly bound small adsorbates too strongly, with mean errors of 23% for atoms, radicals and CO on bare metals, 31% for other molecules there and 41% on bare conducting compounds. Against the RPA on its own structures, on Cu, Ru, Mo and TiN, r²SCAN+rVV10 bound molecules more strongly by 0.42 eV on average (44%, in 38 cases), and atoms and radicals by 0.45 eV (12%, in 17). rev-vdW-DF2 did so by 21% and 13%. In 70 random cases, two searches that were at least as thorough as this one differed by over 0.05 eV in five (by up to 1.2 eV, or about 50%), and in a sixth only one of them found a minimum with the molecule whole. So a lower structure is missed in a few per cent or more. In 25 cases, 1.3 to 2 times the area moved the energy by 0.02 eV on average (1%), and 0.19 at most. On ten metallic faces two more held layers moved CO's and O's energies by 0.06 eV on average (2%), and by 0.13 at most."}, "adsorption_energy_eV": {"RPA": -1.41, "r²SCAN+rVV10": -1.71, "rev-vdW-DF2": -1.54, "vdW-DF2": -1.12}, "agreement": "All the methods agree on the sign.", "structure": {"about": "In Å, from the slab's nearest atom, with z along the outward normal.", "cell_ang": [[10.788, 0.0, 0.0], [-5.394, 9.343, 0.0], [0.0, 0.0, 28.0]], "adsorbate": ["C 0.76 -5.12 2.55", "C 1.00 -3.65 2.30", "S -0.32 -2.97 1.20", "H 1.56 -5.51 3.19", "H -0.19 -5.30 3.04", "H 0.78 -5.70 1.62", "H 0.91 -3.06 3.21", "H 1.97 -3.46 1.83", "H -0.05 -1.67 1.43"], "nearest_atoms_of_the_slab": ["O 0.00 0.00 0.00", "O 2.71 -4.68 -0.02", "Ru 0.00 -3.11 -1.17", "Ru 1.27 -5.51 -1.15", "Ru -1.44 -0.81 -1.16", "Ru 1.43 -0.82 -1.15", "Ru 2.70 -3.03 -1.15", "O -2.71 -4.69 -0.02", "Ru -2.72 -3.03 -1.15", "Ru -1.28 -5.51 -1.15", "Ru -0.01 -7.70 -1.15"]}, "run_times": ["the RPA on PBEsol's orbitals, in our DFT code (77 atoms): 183 s on one H200.", "the RPA on PBEsol's orbitals, in our DFT code (68 atoms): 197 s on one H100.", "the RPA on PBEsol's orbitals, for the free adsorbate, in our DFT code (9 atoms): 20 s on one H200."]}